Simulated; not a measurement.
{"formula": "Rb2PmYSe4", "space_group": "P2/m", "property": "relaxed structure and formation energy", "method": {"name": "r²SCAN+rVV10", "program": "our DFT code"}, "notes": ["A learned potential took the relaxation's first steps, and DFT finished it. No distortion of lower symmetry was looked for, except any that an order of spins or orbitals brings, so the crystal may be unstable against one.", "The hull is built from a list of measured and predicted phases of these elements, in the same method. Most of those were relaxed by a learned potential and then loosely by DFT, which in a few left the potential's cell as it was.", "The density takes Pm's mass number as 145.", "A label such as Rb1 counts that element's sites, in the structure's order.", "The formation energy is relative to bcc Rb, double hcp Pm, hcp Y (ferromagnetic in r²SCAN+rVV10, unlike the real metal; the moments lower that metal by about 40 meV per Y atom) and trigonal Se.", "Our list of phases has no other structure of this formula, so none was compared.", "Pm is calculated as trivalent, with its 4f electrons held in the core, so their moment and levels are left out. Its PAW file is pslibrary's, regenerated with an added f projector that was set by agreement with VASP.", "Holding 4f in the core leaves false steps in formation energy from one lanthanide to the next. The energy above the hull mostly cancels these steps. A frozen 4f shell overstates the lanthanides' contraction. In our r²SCAN tests against measured cells, insulators' volumes were typically 2% too large with Pr or Nd and 1 to 2% too small with Dy to Tm, against 0.5% too large with Y, La or Lu.", "Promethium has no stable isotope, so this crystal is radioactive.", "The gap in r²SCAN+rVV10 is usually too narrow, but the 4f levels that are left out, above all Pr's and Tb's, can really lie inside a wide gap, and make the real one narrower still."], "structure": {"cell": {"a": 7.367, "b": 4.253, "c": 8.277, "beta": 107.25}, "sites": [["Rb", "1a", 0, 0, 0], ["Rb", "1e", 0.5, 0.5, 0], ["Pm", "1f", 0, 0.5, 0.5], ["Y", "1g", 0.5, 0, 0.5], ["Se", "2m", 0.2392, 0, 0.7012], ["Se", "2n", 0.2724, 0.5, 0.3012]], "relaxed_in": "r²SCAN+rVV10", "before_relaxation": {"source": "a calculated one from the Alexandria database", "space_group": "P2/m", "cell": {"a": 7.443, "b": 4.298, "c": 8.381, "beta": 107.21}, "sites": [["Rb", "1a", 0, 0, 0], ["Rb", "1e", 0.5, 0.5, 0], ["Pm", "1f", 0, 0.5, 0.5], ["Y", "1g", 0.5, 0, 0.5], ["Se", "2m", 0.2382, 0, 0.699], ["Se", "2n", 0.2729, 0.5, 0.3032]]}}, "values": {"formation_energy_eV_per_atom": -2.034, "energy_above_hull_meV_per_atom": 3, "band_gap_eV": 2.21, "gap_is_direct": true, "least_direct_gap_eV": 2.21, "density_g_per_cm3": 4.83, "volume_Å3_per_atom": 30.96, "magnetic_order_without_4f_moments": "none", "dimensions_of_bonding": 3, "is_polar": false, "nearest_neighbours_Å": {"Y–Se": 2.89, "Pm–Se": 2.94, "Rb–Se": 3.39}, "neighbours": {"Rb1": "6 Se (4 at 3.43 and 2 at 3.44 Å) [RbSe₆ octahedron, angles 77 to 103°]", "Rb2": "6 Se at 3.39 Å [RbSe₆ octahedron, angles 76 to 104°]", "Pm": "6 Se (4 at 2.94 and 2 at 2.95 Å) [PmSe₆ octahedron, angles 86 to 94°]", "Y": "6 Se (2 at 2.89 and 4 at 2.90 Å) [YSe₆ octahedron, angles 86 to 94°]", "Se1": "1 Y at 2.89 Å, 2 Pm at 2.94 Å and 3 Rb (2 at 3.39 and 1 at 3.44 Å)", "Se2": "2 Y at 2.90 Å, 1 Pm at 2.95 Å and 3 Rb (1 at 3.39 and 2 at 3.43 Å)"}, "lowest_mixture_of_other_formulas": [{"formula": "RbPmSe2", "space_group": "R-3m", "share_of_atoms": 0.5, "formation_energy_eV_per_atom": -2.03, "structure_is_by_analogy": true}, {"formula": "RbYSe2", "space_group": "R-3m", "share_of_atoms": 0.5, "formation_energy_eV_per_atom": -2.043, "structure_is_by_analogy": true}], "energy_above_that_mixture_meV_per_atom": 3}, "notes_on_the_results": {"notes": ["Through its 6 Se, Pm shares edges with 2 Pm and 4 Y. Through its 6 Se, Y shares edges with 4 Pm and 2 Y. That count leaves out Rb.", "No moments survive from a start with parallel spins.", "The band gap is direct, at Γ. The conduction bands are as low at the zone-boundary point k = (0.5, 0.5, −0.5), to within 0.01 eV. Here k is in the reciprocal axes of the conventional cell."], "on_the_method": {"known_error": "On compounds with a large volume per atom in our tests, it missed measured formation enthalpies by 0.06 eV per atom and volumes by 1.7% on average. Its competing phases and elements may have used any of our builds. Put on one zero, their energies agreed within 0.13 meV per atom in nine of ten, but about one magnetic run in fifty ended in another state."}}, "run_times": {"relaxation_and_ground_state": ["The learned potential PET-OMat, first guess at the structure, which DFT may not use (8 atoms): 13 s on 4 vCPUs (AMD EPYC).", "Our DFT code, r²SCAN+rVV10 single point, 2 runs (8 atoms): 15 s (36 k-points, spin-polarised) and 15 s (168 k-points) on 4 vCPUs (Intel Xeon).", "Our DFT code, r²SCAN+rVV10 relaxation (8 atoms, 36 k-points, 5 steps): 24 s on 4 vCPUs (Intel Xeon).", "Our DFT code, r²SCAN+rVV10 single point with band energies (8 atoms, 36 k-points, bands at 100 k-points): 5 s on 16 vCPUs (AMD EPYC).", "Our DFT code, r²SCAN+rVV10 single point with band energies (8 atoms, 36 k-points, bands at 20 k-points): 24 s on 4 vCPUs (Intel Xeon).", "Together these used 7.4 vCPU-minutes."]}}